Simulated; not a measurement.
{"formula": "In2SiTe", "space_group": "I-42d", "property": "relaxed structure and formation energy", "method": {"name": "r²SCAN+rVV10", "program": "dft", "known_error": "On compounds with a large volume per atom in our tests, it missed measured formation enthalpies by 0.06 eV per atom and volumes by 1.7% on average. Its competing phases and elements may have used one too. Put on one zero, their energies agreed within 0.13 meV per atom in nine of ten, but about one magnetic run in fifty ended in another state."}, "notes": ["A learned potential took the relaxation's first steps, and DFT finished it. No distortion of lower symmetry was looked for, except any that an order of spins or orbitals brings, so the crystal may be unstable against one.", "The values with spin–orbit coupling rest on a further run, with no atom moved. All the others leave it out.", "The hull is built from a list of measured and predicted phases of these elements, in the same method. Most of those were relaxed by a learned potential and then loosely by DFT, which in a few left the potential's cell as it was.", "The formation energy is relative to fcc In, diamond Si and trigonal Te.", "Our list of phases has no other structure of this formula, so none was compared.", "Without spin–orbit coupling, a narrow gap in r²SCAN+rVV10 of a compound of Sb, Te, Hg or Tl can be too wide as well as too narrow.", "With spin–orbit coupling a gap in r²SCAN+rVV10 is usually too narrow, so it needn't be nearer the real one than the gap without."], "values": {"formation_energy_eV_per_atom": -0.139, "energy_above_hull_meV_per_atom": 81, "cohesive_energy_eV_per_atom": 3.29, "band_gap_eV": 0.84, "gap_is_direct": true, "least_direct_gap_eV": 0.84, "density_g_per_cm3": 5.08, "volume_Å3_per_atom": 31.48, "magnetic_order": "none", "formation_energy_with_spin_orbit_eV_per_atom": -0.137, "band_gap_with_spin_orbit_eV": 0.71, "least_direct_gap_with_spin_orbit_eV": 0.71, "dimensions_of_bonding": 3, "is_polar": false, "nearest_neighbours_Å": {"In–Si": 2.57, "In–Te": 2.92}, "neighbours": {"In": "2 Si at 2.57 Å (121° apart) and 2 Te at 2.92 Å", "Si": "4 In at 2.57 Å [tetrahedron, angles 104 to 112°]", "Te": "4 In at 2.92 Å [TeIn₄ tetrahedron, angles 107 to 115°]"}, "lowest_mixture_of_other_formulas": [{"formula": "In4Te3", "space_group": "Pnnm", "share_of_atoms": 0.583, "formation_energy_eV_per_atom": -0.377, "structure_is_from": "the Materials Project"}, {"formula": "Si", "share_of_atoms": 0.25}, {"formula": "In", "share_of_atoms": 0.167}], "energy_above_that_mixture_meV_per_atom": 81}, "structure": {"cell": {"a": 6.312, "c": 12.643}, "sites": [["In", "8d", 0.2011, 0.25, 0.125], ["Si", "4a", 0, 0, 0], ["Te", "4b", 0, 0, 0.5]], "relaxed_in": "r²SCAN+rVV10", "before_relaxation": {"source": "a calculated one from the Alexandria database", "space_group": "I-42d", "cell": {"a": 6.398, "c": 12.81}, "sites": [["In", "8d", 0.2008, 0.25, 0.125], ["Si", "4a", 0, 0, 0], ["Te", "4b", 0, 0, 0.5]]}}, "notes_on_the_results": {"notes": ["No moments survive from a start with parallel spins.", "The band gap is direct, at Γ."]}, "run_times": {"relaxation_and_ground_state": ["The learned potential PET-MAD, first guess at the structure, which DFT may not use (8 atoms): 13 s on 4 vCPUs (AMD EPYC).", "r²SCAN+rVV10 single point, 3 runs (8 atoms): from 8 s (75 k-points) to 11 s (147 k-points) on 4 vCPUs (AMD EPYC), summing to 30 s.", "r²SCAN+rVV10 relaxation (8 atoms, 75 k-points, 4 steps): 12 s on 4 vCPUs (AMD EPYC).", "r²SCAN+rVV10 single point with band energies, 4 runs (8 atoms, 5×5×5 k-mesh): from 7 s (bands at 11 k-points) to 22 s (bands at 61 k-points) on 4 vCPUs (AMD EPYC), summing to 54 s.", "r²SCAN+rVV10+SOC single point with band energies, 2 runs (8 atoms, 75 k-points): 12 s (bands at 8 k-points) and 13 s (with a search for the band edges over many further k-points) on 16 vCPUs (AMD EPYC).", "Together these used 14 vCPU-minutes."]}}